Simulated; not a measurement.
{"formula": "RbTa3O6(SeO3)2", "space_group": "P-3m1", "property": "electric field gradients and quadrupole couplings", "method": {"name": "r²SCAN", "program": "dft", "known_error": "In our tests on 74 crystals, 83 quadrupole couplings of various elements lay typically 10% from the measured ones, and within 25% four times in five, though small ones can be far off."}, "notes": ["The gradients are for atoms at rest. Vzz is the tensor's principal value of largest size. A coupling is the size of eQVzz/h, for the isotope's tabulated quadrupole moment Q (Stone, IAEA, INDC(NDS)-0833, 2021). A site's number counts its element's sites in the structure's order.", "Spin–orbit coupling is left out, which can move the gradients at and beside Ta. In our tests it moved some heavy elements' by next to nothing, and Bi's in Bi₂Se₃ by over half.", "The remaining notes are on the crystal's structure and ground state.", "In a wide-gap oxide of Ti, V, Nb, Ta, Mo or W, the gap in r²SCAN is typically 0 to 15% below the measured edge of absorption, by our tests."], "values": {"sites": {"Rb": {"Vzz_1e21_V_per_m2": 2.98, "asymmetry": 0.0, "Vzz_axis": "along c", "isotope": "87Rb", "quadrupole_coupling_size_MHz": 9.61, "highest_NQR_line_MHz": 4.81}, "Ta1": {"Vzz_1e21_V_per_m2": -5.1, "asymmetry": 0.0, "isotope": "181Ta", "quadrupole_coupling_size_MHz": 391, "highest_NQR_line_MHz": 83.7}, "Ta2": {"Vzz_1e21_V_per_m2": 13.5, "asymmetry": 0.0, "isotope": "181Ta", "quadrupole_coupling_size_MHz": 1038, "highest_NQR_line_MHz": 222}, "Se": {"Vzz_1e21_V_per_m2": -33.8, "asymmetry": 0.0}, "O1": {"Vzz_1e21_V_per_m2": 1.66, "asymmetry": 0.32, "isotope": "17O", "quadrupole_coupling_size_MHz": 1.03, "highest_NQR_line_MHz": 0.303}, "O2": {"Vzz_1e21_V_per_m2": 14.0, "asymmetry": 0.12, "isotope": "17O", "quadrupole_coupling_size_MHz": 8.64, "highest_NQR_line_MHz": 2.59}}}, "structure": {"cell": {"a": 5.541, "c": 10.299}, "sites": [["Rb", "1a", 0, 0, 0], ["Ta", "1b", 0, 0, 0.5], ["Ta", "2d", "1/3", "2/3", 0.2941], ["Se", "2d", "1/3", "2/3", 0.7594], ["O", "6i", 0.1657, 0.8343, 0.3877], ["O", "6i", 0.4926, 0.5074, 0.8352]], "relaxed_in": "r²SCAN", "starting_structure": "a guess, made by putting other elements into another crystal's structure, and relaxing or resizing it with learned potentials"}, "ground_state": {"method": "r²SCAN", "program": "dft", "energy_above_hull_meV_per_atom": 0, "magnetic_order": "none"}, "run_times": {"this_property": ["r²SCAN single point with electric field gradients (18 atoms, 196 k-points): 19 s on 4 vCPUs (Intel Xeon)."]}}